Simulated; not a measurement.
{"material": "amorphous SiO₂/largely crystalline HfO₂ with an oxide layer of 50% Bi and 50% Ge", "family": "dipole layers between amorphous silica and largely crystalline hafnia", "design": {"dopant": "Ge", "codopant": "Bi", "share": 50}, "added_cations_1e14_per_cm2": {"Bi": 3.63, "Ge": 3.63}, "method": "Learned potentials made this structure. NEP89 quenched the two films, and PET-MAD relaxed them, and then, with every mass set to 25 u, melted the middle of the stack at 5000 K, held it at 3200 K for 4.5 ps, cooled it to 1400 K in 9 ps and then to 100 K, and relaxed it. r²SCAN at 500 eV (PAW, Γ point, dipole correction) then relaxed it for up to 12 steps, towards 0.12 eV/Å. Atoms tagged 0 stayed where the potentials put them, and those tagged 2 moved as one body. The undoped stacks' and crystalline oxides' values were calculated beforehand in the DFT code, with the same PAW files. A threshold shift is the vacuum step of a blank, which is the same stack with a layer of HfO₂, less this stack's.", "check_against_measurements": "This method missed its check: for six elements, differences between mean shifts were 0.32 V off, where 0.25 was allowed and predicting no change gives 0.44. That supports a large change's direction, and not its size. The other quantities are unchecked. No measured shift was compared for Bi. No measured shift was compared for Ge.", "limits": "There is no silicon channel, gate metal or fixed charge, and the layer was put at the interface by hand. The potentials have no explicit long-range electrostatics. PET-MAD's energies favour large dipoles more than r²SCAN's do, so it probably exaggerates differences between layers. The slab's free faces can set its gap. The melt's height is fixed by an assumed volume for each oxide, which the added thickness mostly repeats.", "note": "This is one small glass. Its step scatters from glass to glass by 0.6 to 1.2 V, depending on the layer, so only the mean of many is a prediction. A state's shares are as the DFT code divides it among the atoms, and another division would give other shares.", "zero_of_the_shifts": "The blank only adds HfO₂ to HfO₂, which should shift nothing, yet its vacuum step lies 0.26 ± 0.05 V from that of the stack with no layer, for an unknown cause. So the zero of these shifts is unsure by about that much, and those from the blank were mostly more negative than the measured ones.", "threshold_shift_of_all_cells_V": {"mean": -0.493, "standard_error": 0.067, "cells": 128, "mean_from_the_stack_with_no_layer": -0.228}, "r2SCAN": {"vacuum_step_hafnia_less_silica_eV": -1.707, "slab_gap_eV": 3.648, "highest_filled_state_shares": {"O": 0.91, "Si": 0.0, "Hf": 0.03, "Ge": 0.01, "Bi": 0.05}, "lowest_empty_state_shares": {"O": 0.44, "Si": 0.01, "Hf": 0.05, "Ge": 0.05, "Bi": 0.45}, "threshold_shift_V": -0.188, "largest_force_left_eV_per_angstrom": 0.104, "dopants": {"Bi": {"effective_coordination_number": 3.86, "oxygen_bond_angstrom": 2.219, "share_of_its_oxygens_on_Si": 0.19, "share_of_its_oxygens_on_Hf": 0.75}, "Ge": {"effective_coordination_number": 4.41, "oxygen_bond_angstrom": 1.8, "share_of_its_oxygens_on_Si": 0.12, "share_of_its_oxygens_on_Hf": 0.71}}, "Si_O_Si_bridges": 45, "oxygens_on_one_Si": 6, "O_O_bonds": 0}, "structure_from_the_learned_potentials": {"cell_angstrom": [10.5, 10.5, 29.0], "elements": "O O O O Si Si O Si Si Si Si O O Si O O O O Si O O O Si O O O Si Si O Si Si Si Si O O O O Si O O O Si O Si O O O O Si O O O O O O Si Si O Si O O O O O Si O O O O Si O O Hf O O O O O O O O O O O O O O Hf O Hf O Hf O O Hf O O O O O Hf Hf O Hf O O O O O Hf O Hf Hf Hf O Hf O Hf O Hf O O O O O O Hf Hf Hf O Hf O O O Hf Hf Hf O O O O Hf Hf O O Ge O Bi O Ge O O Bi O O O Ge Bi O O O Ge O O O Bi", "tags": "1110011010111111010010010010010001010111011110111000001101001110101001011121111211222112221122121211212122222221122212121212111222121121211211121111111111111111111111", "positions_angstrom": [[1.321, 4.396, 10.895], [0.508, 6.895, 18.053], [9.429, 6.014, 11.683], [1.158, 9.436, 7.108], [10.282, 9.322, 7.914], [7.816, 5.981, 12.068], [3.441, 0.415, 12.423], [3.871, 9.848, 6.422], [0.731, 3.586, 12.158], [7.702, 5.45, 6.374], [3.697, 0.271, 9.287], [4.13, 6.632, 10.81], [0.668, 6.708, 9.87], [8.193, 6.431, 15.039], [4.014, 8.411, 12.624], [9.753, 2.938, 11.966], [6.388, 6.367, 6.174], [0.714, 0.157, 11.847], [8.786, 3.986, 8.767], [4.925, 8.612, 6.252], [10.28, 4.459, 8.878], [4.45, 1.598, 8.744], [5.206, 7.167, 6.935], [8.61, 10.388, 11.454], [5.641, 7.363, 8.5], [8.546, 9.056, 5.334], [3.391, 6.93, 12.262], [4.771, 2.083, 7.23], [7.656, 3.997, 5.639], [1.037, 5.17, 9.52], [1.164, 9.407, 5.496], [3.706, 4.853, 7.83], [9.131, 0.048, 5.737], [4.891, 4.973, 9.008], [3.899, 6.18, 6.895], [8.041, 3.504, 10.089], [9.299, 10.493, 7.367], [8.174, 3.178, 11.666], [6.082, 10.062, 12.28], [3.712, 5.929, 13.474], [9.624, 7.906, 7.454], [10.072, 9.804, 11.092], [1.743, 6.997, 12.15], [7.452, 0.382, 12.472], [4.486, 9.82, 10.33], [0.422, 7.996, 5.088], [2.399, 0.875, 10.068], [6.756, 6.347, 10.83], [5.401, 6.338, 9.811], [3.931, 3.467, 6.999], [6.352, 2.299, 7.098], [4.395, 0.877, 6.187], [0.125, 0.099, 5.031], [2.744, 9.601, 5.237], [9.33, 7.579, 15.412], [2.107, 0.95, 11.674], [9.46, 7.758, 5.818], [10.097, 8.369, 11.785], [7.792, 2.586, 6.445], [8.871, 6.288, 5.598], [7.54, 4.43, 12.456], [7.244, 1.942, 12.093], [8.894, 5.003, 15.237], [8.246, 1.367, 5.455], [4.526, 9.788, 11.958], [8.867, 2.793, 7.656], [1.835, 2.4, 12.325], [2.251, 5.004, 8.529], [7.91, 5.144, 7.979], [0.276, 6.972, 11.435], [3.472, 9.816, 8.01], [10.371, 9.596, 9.51], [10.164, 4.246, 16.582], [3.709, 9.764, 16.85], [1.496, 9.488, 23.967], [8.507, 9.44, 20.328], [3.268, 5.936, 20.159], [4.155, 5.797, 16.795], [0.647, 2.392, 20.145], [6.739, 5.99, 23.969], [3.225, 9.476, 20.213], [3.356, 3.865, 18.338], [1.811, 7.738, 22.15], [9.554, 9.493, 23.917], [9.55, 5.997, 23.924], [6.148, 0.722, 18.388], [8.569, 2.529, 20.118], [5.591, 0.74, 23.538], [4.341, 4.247, 21.957], [8.183, 5.993, 22.447], [5.741, 9.418, 20.071], [4.492, 7.695, 19.83], [4.341, 0.74, 21.952], [7.066, 4.242, 22.154], [7.268, 6.022, 18.469], [7.065, 0.741, 22.153], [5.775, 5.906, 19.844], [4.297, 6.0, 23.915], [8.334, 6.209, 20.266], [8.661, 0.465, 18.322], [5.595, 4.242, 23.541], [4.745, 0.784, 19.899], [7.065, 7.742, 22.156], [4.672, 4.173, 19.873], [1.814, 0.74, 22.15], [9.593, 0.741, 21.963], [9.553, 2.491, 23.918], [6.74, 9.492, 23.969], [1.811, 4.244, 22.144], [2.929, 9.489, 22.433], [4.298, 9.492, 23.906], [9.968, 0.644, 19.816], [2.212, 9.697, 18.352], [0.348, 0.74, 23.544], [9.592, 4.244, 21.964], [5.59, 7.741, 23.542], [3.207, 1.036, 18.588], [0.349, 4.24, 23.545], [5.091, 0.224, 14.733], [0.346, 7.738, 23.548], [0.542, 9.385, 19.663], [1.495, 5.986, 23.968], [3.993, 2.355, 16.14], [1.496, 2.493, 23.961], [2.09, 0.579, 15.07], [3.241, 2.579, 20.406], [7.501, 2.27, 18.337], [2.931, 5.991, 22.436], [8.181, 9.492, 22.446], [4.298, 2.492, 23.906], [10.043, 4.237, 19.897], [6.739, 2.491, 23.965], [6.983, 6.438, 16.17], [9.163, 2.65, 17.188], [8.183, 2.491, 22.444], [9.958, 7.567, 19.928], [2.93, 2.493, 22.431], [5.83, 2.541, 20.008], [5.938, 7.756, 18.189], [9.593, 7.738, 21.963], [0.46, 5.927, 20.371], [2.415, 5.762, 17.975], [7.214, 9.494, 18.625], [4.34, 7.74, 21.954], [1.47, 5.48, 16.148], [10.1, 7.911, 16.933], [6.989, 9.51, 16.466], [5.561, 3.759, 15.945], [7.848, 0.289, 14.057], [6.712, 0.368, 15.42], [0.808, 4.558, 13.423], [0.835, 2.949, 15.644], [5.034, 7.712, 16.204], [7.624, 6.752, 13.52], [8.976, 4.924, 18.245], [6.851, 1.97, 16.173], [3.68, 0.654, 15.726], [0.17, 0.97, 15.951], [6.365, 4.106, 17.947], [8.693, 7.883, 18.15], [0.983, 4.065, 18.371], [2.067, 2.517, 18.923], [3.107, 7.747, 18.284], [0.918, 1.08, 18.06], [0.676, 9.256, 16.856], [2.484, 4.374, 14.63]]}, "structure_after_r2SCAN": {"cell_angstrom": [10.5, 10.5, 29.0], "elements": "O O O O Si Si O Si Si Si Si O O Si O O O O Si O O O Si O O O Si Si O Si Si Si Si O O O O Si O O O Si O Si O O O O Si O O O O O O Si Si O Si O O O O O Si O O O O Si O O Hf O O O O O O O O O O O O O O Hf O Hf O Hf O O Hf O O O O O Hf Hf O Hf O O O O O Hf O Hf Hf Hf O Hf O Hf O Hf O O O O O O Hf Hf Hf O Hf O O O Hf Hf Hf O O O O Hf Hf O O Ge O Bi O Ge O O Bi O O O Ge Bi O O O Ge O O O Bi", "tags": "1110011010111111010010010010010001010111011110111000001101001110101001011121111211222112221122121211212122222221122212121212111222121121211211121111111111111111111111", "positions_angstrom": [[1.296, 4.34, 10.842], [0.594, 6.832, 17.806], [9.439, 5.987, 11.622], [1.158, 9.436, 7.108], [10.282, 9.322, 7.914], [7.824, 5.969, 11.984], [3.514, 0.464, 12.383], [3.871, 9.848, 6.422], [0.717, 3.572, 12.128], [7.702, 5.45, 6.374], [3.692, 0.274, 9.276], [4.137, 6.665, 10.773], [0.697, 6.708, 9.864], [8.277, 6.406, 14.873], [4.016, 8.443, 12.603], [9.736, 2.916, 11.994], [6.388, 6.367, 6.174], [0.771, 0.097, 11.858], [8.786, 3.986, 8.767], [4.925, 8.612, 6.252], [10.267, 4.492, 8.842], [4.45, 1.598, 8.744], [5.206, 7.167, 6.935], [8.665, 10.421, 11.325], [5.641, 7.363, 8.5], [8.546, 9.056, 5.334], [3.412, 6.961, 12.223], [4.771, 2.083, 7.23], [7.656, 3.997, 5.639], [1.029, 5.169, 9.5], [1.164, 9.407, 5.496], [3.706, 4.853, 7.83], [9.131, 0.048, 5.737], [4.886, 4.966, 9.004], [3.899, 6.18, 6.895], [8.06, 3.491, 10.085], [9.299, 10.493, 7.367], [8.168, 3.162, 11.657], [6.152, 9.993, 12.171], [3.786, 5.953, 13.411], [9.624, 7.906, 7.454], [10.122, 9.783, 11.069], [1.763, 6.999, 12.133], [7.499, 0.35, 12.354], [4.481, 9.814, 10.302], [0.422, 7.996, 5.088], [2.394, 0.875, 10.056], [6.765, 6.324, 10.765], [5.399, 6.337, 9.784], [3.931, 3.467, 6.999], [6.352, 2.299, 7.098], [4.395, 0.877, 6.187], [0.125, 0.099, 5.031], [2.744, 9.601, 5.237], [9.446, 7.522, 15.199], [2.136, 0.94, 11.666], [9.46, 7.758, 5.818], [10.087, 8.351, 11.776], [7.792, 2.586, 6.445], [8.871, 6.288, 5.598], [7.526, 4.428, 12.418], [7.23, 1.92, 12.049], [8.954, 4.962, 15.022], [8.246, 1.367, 5.455], [4.566, 9.801, 11.921], [8.867, 2.793, 7.656], [1.817, 2.383, 12.314], [2.251, 5.004, 8.529], [7.91, 5.144, 7.979], [0.292, 6.962, 11.424], [3.472, 9.816, 8.01], [10.435, 9.572, 9.5], [10.276, 4.23, 16.347], [3.89, 9.727, 16.672], [1.642, 9.447, 23.718], [8.64, 9.408, 20.087], [3.407, 5.899, 19.917], [4.272, 5.745, 16.607], [0.777, 2.361, 19.926], [6.885, 5.948, 23.721], [3.354, 9.447, 19.956], [3.446, 3.827, 18.118], [1.957, 7.696, 21.901], [9.7, 9.451, 23.668], [9.696, 5.956, 23.675], [6.268, 0.686, 18.162], [8.701, 2.49, 19.878], [5.737, 0.699, 23.289], [4.487, 4.206, 21.708], [8.329, 5.952, 22.199], [5.858, 9.386, 19.847], [4.614, 7.664, 19.585], [4.487, 0.699, 21.703], [7.212, 4.201, 21.905], [7.38, 5.986, 18.226], [7.211, 0.7, 21.905], [5.906, 5.867, 19.611], [4.443, 5.959, 23.666], [8.482, 6.158, 20.022], [8.773, 0.433, 18.084], [5.741, 4.2, 23.292], [4.858, 0.751, 19.647], [7.211, 7.7, 21.907], [4.8, 4.143, 19.627], [1.96, 0.699, 21.901], [9.739, 0.7, 21.715], [9.699, 2.45, 23.67], [6.886, 9.45, 23.721], [1.957, 4.202, 21.895], [3.075, 9.448, 22.185], [4.444, 9.451, 23.658], [10.091, 0.605, 19.57], [2.324, 9.661, 18.109], [0.494, 0.698, 23.296], [9.738, 4.202, 21.716], [5.736, 7.7, 23.293], [3.306, 1.013, 18.326], [0.495, 4.199, 23.296], [5.204, 0.213, 14.553], [0.492, 7.697, 23.299], [0.668, 9.341, 19.427], [1.641, 5.945, 23.719], [4.138, 2.356, 15.942], [1.642, 2.452, 23.712], [2.217, 0.537, 14.954], [3.378, 2.529, 20.162], [7.626, 2.235, 18.1], [3.077, 5.95, 22.188], [8.327, 9.45, 22.197], [4.444, 2.451, 23.657], [10.154, 4.209, 19.657], [6.885, 2.45, 23.716], [7.089, 6.413, 16.013], [9.298, 2.613, 16.951], [8.329, 2.45, 22.195], [10.095, 7.522, 19.687], [3.076, 2.452, 22.183], [5.948, 2.511, 19.754], [6.035, 7.726, 17.967], [9.739, 7.697, 21.715], [0.605, 5.883, 20.118], [2.518, 5.727, 17.767], [7.326, 9.459, 18.404], [4.486, 7.698, 21.705], [1.594, 5.443, 15.941], [10.208, 7.886, 16.711], [7.098, 9.454, 16.267], [5.698, 3.751, 15.714], [7.96, 0.22, 13.91], [6.818, 0.329, 15.255], [0.839, 4.594, 13.347], [0.956, 2.906, 15.449], [5.09, 7.691, 15.994], [7.639, 6.775, 13.403], [9.082, 4.88, 17.996], [6.978, 1.944, 15.97], [3.814, 0.651, 15.573], [0.259, 0.944, 15.754], [6.486, 4.076, 17.704], [8.81, 7.86, 17.919], [1.083, 4.026, 18.135], [2.178, 2.487, 18.694], [3.206, 7.708, 18.045], [1.005, 1.026, 17.851], [0.806, 9.207, 16.622], [2.591, 4.324, 14.446]]}, "run_times": ["melt and quench of 2 cells with the learned potential PET-MAD, 64 runs (166 atoms): 2,166 to 7,622 s each on 4 vCPUs (AMD EPYC, Intel Xeon).", "r²SCAN relaxation, 128 runs (166 atoms): 136 to 1,329 s each on 16 vCPUs (AMD EPYC, Intel Xeon).", "HSE06 single point, 4 runs (166 atoms): 404 to 640 s each on 16 vCPUs (AMD EPYC, Intel Xeon)."]}